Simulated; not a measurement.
{"material": "amorphous SiO₂/largely crystalline HfO₂ with an oxide layer of 50% Dy and 50% Ge", "family": "dipole layers between amorphous silica and largely crystalline hafnia", "design": {"dopant": "Ge", "codopant": "Dy", "share": 50}, "added_cations_1e14_per_cm2": {"Dy": 3.63, "Ge": 3.63}, "method": "Learned potentials made this structure. NEP89 quenched the two films, and PET-MAD relaxed them, and then, with every mass set to 25 u, melted the middle of the stack at 5000 K, held it at 3200 K for 4.5 ps, cooled it to 1400 K in 9 ps and then to 100 K, and relaxed it. r²SCAN in our DFT code at 500 eV (PAW, Γ point, dipole correction) then relaxed it for up to 12 steps, towards 0.12 eV/Å. Atoms tagged 0 stayed where the potentials put them, and those tagged 2 moved as one body. The undoped stacks' and crystalline oxides' values were calculated beforehand in our DFT code, with the same PAW files. A threshold shift is the vacuum step of a blank, which is the same stack with a layer of HfO₂, less this stack's. The learned potential is poor for open 4f shells, so it melted Y in place of Dy, and only the DFT relaxation tells the two apart. There Dy is trivalent, with its 4f electrons held in the core, so their levels are left out of the gap.", "check_against_measurements": "This method missed its check: for six elements, differences between mean shifts were 0.32 V off, where 0.25 was allowed and predicting no change gives 0.44. That supports a large change's direction, and not its size. The other quantities are unchecked. Measured with Dy alone, in other stacks: about −0.25 V from a 1 nm cap, of which an unknown share reached the interface (Van Elshocht et al., Journal of Vacuum Science and Technology B 27, 209, 2009). No measured shift was compared for Ge.", "limits": "There is no silicon channel, gate metal or fixed charge, and the layer was put at the interface by hand. The potentials have no explicit long-range electrostatics. PET-MAD's energies favour large dipoles more than r²SCAN's do, so it probably exaggerates differences between layers. The slab's free faces can set its gap. The melt's height is fixed by an assumed volume for each oxide, which the added thickness mostly repeats.", "note": "This is one small glass. Its step scatters from glass to glass by 0.6 to 1.2 V, depending on the layer, so only the mean of many is a prediction. A state's shares are as our DFT code divides it among the atoms, and another division would give other shares.", "caution": "Some of these results are doubtful; see the notes after them.", "zero_of_the_shifts": "The blank only adds HfO₂ to HfO₂, which should shift nothing, yet its vacuum step lies 0.26 ± 0.05 V from that of the stack with no layer, for an unknown cause. So the zero of these shifts is unsure by about that much, and those from the blank were mostly more negative than the measured ones. This layer's mean shift is negative from the blank and positive from the stack with no layer, so the calculation doesn't show which way it moves a threshold.", "threshold_shift_of_all_cells_V": {"mean": -0.188, "standard_error": 0.068, "cells": 127, "mean_from_the_stack_with_no_layer": 0.074}, "r2SCAN": {"vacuum_step_hafnia_less_silica_eV": -1.505, "slab_gap_eV": 3.736, "highest_filled_state_shares": {"Si": 0.0, "O": 0.95, "Hf": 0.05, "Dy": 0.0, "Ge": 0.0}, "lowest_empty_state_shares": {"Si": 0.0, "O": 0.39, "Hf": 0.61, "Dy": 0.0, "Ge": 0.0}, "threshold_shift_V": 0.345, "largest_force_left_eV_per_angstrom": 0.088, "dopants": {"Dy": {"effective_coordination_number": 5.34, "oxygen_bond_angstrom": 2.27, "share_of_its_oxygens_on_Si": 0.53, "share_of_its_oxygens_on_Hf": 0.53}, "Ge": {"effective_coordination_number": 4.22, "oxygen_bond_angstrom": 1.781, "share_of_its_oxygens_on_Si": 0.31, "share_of_its_oxygens_on_Hf": 0.62}}, "Si_O_Si_bridges": 41, "oxygens_on_one_Si": 15, "O_O_bonds": 0}, "structure_from_the_learned_potentials": {"cell_angstrom": [10.5, 10.5, 30.0], "elements": "Si Si O O Si O Si O Si Si O O O O O O Si O O Si O O Si O O O O O Si O O O O Si O O Si Si O O Si O Si Si O O Si Si O O O O O O Si O O O O O O O Si O O Si O Si Si O O Si O O O O O O Hf O Hf O O O Hf O O O O O O O Hf O O Hf O O O Hf O Hf Hf Hf Hf O Hf O Hf Hf O Hf O O O O O Hf O O Hf Hf O O Hf Hf O O O O O O O O O Hf Hf O O O Hf O Hf Hf O Dy O O Dy O O O Dy O Ge O O O O O Ge Dy O Ge O Ge", "tags": "0101000011100001110111100100111111100110000111000101011000111001111011102221111221112111112212221111212212212112212121122121211112111222112111121111111111111111111111", "positions_angstrom": [[4.026, 0.804, 6.411], [4.066, 2.669, 16.819], [7.85, 9.579, 5.565], [8.049, 4.519, 9.388], [6.425, 9.243, 6.323], [7.815, 1.216, 8.779], [9.622, 6.257, 6.241], [5.628, 2.714, 9.059], [4.684, 7.683, 12.142], [2.895, 2.373, 10.954], [8.714, 8.009, 12.166], [0.784, 2.546, 5.72], [5.471, 4.987, 5.772], [0.204, 5.222, 5.54], [9.85, 6.064, 7.859], [7.467, 7.058, 10.055], [6.828, 1.937, 9.858], [2.073, 9.975, 9.921], [6.724, 6.075, 7.833], [6.988, 5.719, 9.319], [10.337, 4.533, 10.115], [3.687, 3.73, 10.56], [8.792, 4.162, 10.842], [9.876, 7.841, 5.894], [8.093, 5.905, 5.731], [4.823, 9.274, 11.867], [2.8, 4.302, 5.66], [1.184, 4.244, 7.733], [7.664, 6.899, 11.655], [6.178, 0.8, 10.806], [1.69, 6.153, 9.383], [2.196, 1.984, 9.548], [1.112, 6.946, 15.495], [4.716, 4.032, 9.355], [5.6, 5.217, 9.977], [3.598, 0.368, 7.945], [8.024, 10.09, 8.689], [2.116, 6.616, 10.883], [1.227, 7.89, 11.241], [4.524, 2.376, 6.255], [1.084, 0.961, 6.024], [5.212, 10.276, 5.939], [9.383, 9.387, 6.135], [8.903, 9.555, 11.638], [9.667, 3.412, 12.152], [3.812, 1.229, 11.599], [1.238, 4.073, 6.121], [2.177, 0.593, 8.734], [4.113, 4.438, 7.912], [0.225, 4.027, 16.45], [6.049, 7.687, 5.924], [3.697, 7.007, 11.032], [2.629, 0.649, 5.543], [8.154, 9.591, 10.199], [10.347, 7.499, 16.38], [6.734, 9.429, 7.925], [9.28, 9.691, 7.74], [1.032, 0.646, 7.611], [7.695, 2.787, 11.005], [1.8, 2.683, 12.084], [1.732, 5.492, 11.997], [10.432, 10.447, 5.442], [4.257, 4.004, 6.355], [8.388, 0.007, 12.803], [8.234, 5.39, 11.839], [1.385, 9.5, 11.343], [10.384, 10.068, 11.282], [0.467, 5.274, 8.753], [5.128, 0.363, 11.962], [6.178, 7.067, 12.304], [3.948, 7.368, 13.571], [6.55, 6.152, 6.238], [5.528, 9.864, 23.746], [7.994, 8.445, 22.403], [2.979, 9.988, 23.859], [3.809, 3.112, 20.169], [2.842, 3.294, 16.023], [0.318, 1.307, 21.882], [0.151, 3.814, 18.432], [0.002, 10.015, 23.902], [9.83, 1.441, 23.549], [8.519, 8.21, 18.679], [0.12, 8.209, 21.766], [1.377, 10.451, 16.565], [9.597, 4.778, 23.416], [0.748, 4.287, 14.106], [7.621, 9.474, 16.589], [6.47, 3.286, 19.998], [4.081, 9.068, 15.566], [0.356, 4.83, 21.87], [3.09, 6.645, 23.787], [8.018, 4.593, 22.232], [5.059, 1.529, 19.73], [0.594, 3.104, 23.696], [8.463, 6.471, 23.877], [6.75, 10.049, 22.176], [6.389, 1.184, 18.14], [1.046, 1.984, 18.748], [5.4, 8.171, 21.591], [1.996, 5.064, 15.818], [5.558, 1.389, 21.94], [4.565, 8.598, 19.718], [4.233, 8.327, 23.297], [1.923, 3.1, 22.17], [7.481, 10.008, 18.677], [2.746, 8.354, 21.883], [1.635, 10.051, 22.253], [8.69, 3.556, 18.003], [4.285, 1.141, 23.55], [10.01, 1.056, 19.935], [6.779, 5.566, 18.554], [9.655, 8.12, 23.454], [0.403, 6.531, 23.758], [6.068, 10.145, 20.225], [2.824, 4.892, 21.942], [9.591, 3.022, 20.223], [5.811, 1.831, 24.558], [4.905, 4.672, 19.615], [8.187, 6.49, 20.696], [8.681, 3.051, 24.258], [6.959, 6.419, 22.36], [8.125, 4.493, 19.894], [8.069, 0.961, 22.828], [1.869, 5.275, 17.895], [4.353, 5.028, 23.451], [7.268, 7.17, 17.334], [1.023, 10.145, 20.072], [3.707, 10.442, 19.808], [1.995, 9.807, 12.804], [3.509, 3.105, 23.62], [0.476, 7.636, 17.924], [3.928, 6.501, 19.374], [3.646, 6.133, 15.975], [5.582, 6.857, 23.734], [2.763, 1.236, 22.029], [1.717, 6.555, 22.189], [9.366, 0.175, 16.081], [8.499, 10.401, 20.437], [6.041, 4.384, 24.238], [5.417, 5.207, 21.643], [2.139, 0.174, 18.372], [1.382, 6.814, 20.154], [9.857, 7.363, 19.859], [6.87, 2.898, 23.318], [5.769, 0.753, 13.401], [7.852, 1.934, 13.273], [6.211, 7.102, 15.638], [8.278, 3.724, 14.844], [5.864, 0.048, 15.567], [3.688, 1.467, 17.868], [9.857, 5.488, 19.191], [10.12, 8.89, 15.521], [7.029, 3.048, 16.775], [4.925, 3.764, 17.701], [0.8, 4.066, 12.31], [10.154, 1.648, 14.822], [2.877, 8.551, 18.384], [5.173, 2.108, 15.789], [5.916, 8.49, 18.294], [8.993, 6.65, 16.449], [9.964, 3.374, 15.008], [1.906, 9.176, 14.827], [7.704, 1.254, 15.486], [2.222, 6.9, 18.619], [9.271, 0.546, 18.024], [4.568, 7.39, 15.236]]}, "structure_after_r2SCAN": {"cell_angstrom": [10.5, 10.5, 30.0], "elements": "Si Si O O Si O Si O Si Si O O O O O O Si O O Si O O Si O O O O O Si O O O O Si O O Si Si O O Si O Si Si O O Si Si O O O O O O Si O O O O O O O Si O O Si O Si Si O O Si O O O O O O Hf O Hf O O O Hf O O O O O O O Hf O O Hf O O O Hf O Hf Hf Hf Hf O Hf O Hf Hf O Hf O O O O O Hf O O Hf Hf O O Hf Hf O O O O O O O O O Hf Hf O O O Hf O Hf Hf O Dy O O Dy O O O Dy O Ge O O O O O Ge Dy O Ge O Ge", "tags": "0101000011100001110111100100111111100110000111000101011000111001111011102221111221112111112212221111212212212112212121122121211112111222112111121111111111111111111111", "positions_angstrom": [[4.026, 0.804, 6.411], [3.836, 3.095, 16.488], [7.85, 9.579, 5.565], [8.115, 4.55, 9.352], [6.425, 9.243, 6.323], [7.815, 1.216, 8.779], [9.622, 6.257, 6.241], [5.628, 2.714, 9.059], [4.66, 7.709, 12.049], [2.862, 2.408, 10.935], [8.665, 8.048, 12.183], [0.784, 2.546, 5.72], [5.471, 4.987, 5.772], [0.204, 5.222, 5.54], [9.85, 6.064, 7.859], [7.494, 7.064, 10.04], [6.809, 1.929, 9.835], [2.072, 9.95, 9.877], [6.724, 6.075, 7.833], [7.018, 5.724, 9.308], [10.377, 4.555, 10.164], [3.678, 3.744, 10.526], [8.742, 4.171, 10.838], [9.876, 7.841, 5.894], [8.093, 5.905, 5.731], [4.787, 9.304, 11.816], [2.8, 4.302, 5.66], [1.184, 4.244, 7.733], [7.642, 6.925, 11.647], [6.16, 0.808, 10.789], [1.654, 6.226, 9.33], [2.158, 1.985, 9.543], [0.745, 7.272, 15.175], [4.731, 4.037, 9.347], [5.652, 5.186, 9.983], [3.598, 0.368, 7.945], [8.024, 10.09, 8.689], [2.166, 6.669, 10.81], [1.294, 7.916, 11.295], [4.524, 2.376, 6.255], [1.084, 0.961, 6.024], [5.212, 10.276, 5.939], [9.383, 9.387, 6.135], [8.856, 9.579, 11.616], [9.624, 3.395, 12.076], [3.777, 1.259, 11.559], [1.238, 4.073, 6.121], [2.177, 0.593, 8.734], [4.113, 4.438, 7.912], [-0.039, 4.348, 16.171], [6.049, 7.687, 5.924], [3.746, 7.058, 10.868], [2.629, 0.649, 5.543], [8.061, 9.588, 10.202], [10.018, 7.838, 16.096], [6.734, 9.429, 7.925], [9.28, 9.691, 7.74], [1.032, 0.646, 7.611], [7.616, 2.841, 10.957], [1.761, 2.76, 12.047], [1.865, 5.492, 11.877], [10.432, 10.447, 5.442], [4.257, 4.004, 6.355], [8.424, 0.089, 12.767], [8.222, 5.415, 11.824], [1.338, 9.531, 11.279], [10.32, 10.013, 11.12], [0.467, 5.274, 8.753], [5.08, 0.384, 11.916], [6.143, 7.088, 12.255], [3.835, 7.388, 13.422], [6.55, 6.152, 6.238], [5.226, 10.377, 23.463], [7.692, 8.958, 22.12], [2.676, 10.5, 23.576], [3.502, 3.594, 19.847], [2.651, 3.754, 15.661], [0.019, 1.825, 21.608], [-0.173, 4.284, 18.16], [-0.301, 10.528, 23.619], [9.528, 1.954, 23.266], [8.242, 8.694, 18.473], [-0.182, 8.691, 21.487], [0.944, 10.915, 16.359], [9.295, 5.291, 23.133], [0.53, 4.614, 13.839], [7.388, 9.826, 16.394], [6.167, 3.744, 19.73], [3.783, 9.434, 15.282], [0.044, 5.351, 21.585], [2.787, 7.158, 23.504], [7.716, 5.106, 21.949], [4.774, 2.034, 19.425], [0.291, 3.617, 23.413], [8.161, 6.983, 23.594], [6.447, 10.562, 21.893], [6.08, 1.596, 17.825], [0.754, 2.465, 18.514], [5.082, 8.668, 21.305], [1.692, 5.457, 15.569], [5.256, 1.902, 21.657], [4.237, 9.096, 19.434], [3.931, 8.84, 23.014], [1.621, 3.613, 21.887], [7.205, 10.478, 18.462], [2.444, 8.867, 21.6], [1.332, 10.564, 21.97], [8.353, 4.078, 17.741], [3.983, 1.654, 23.267], [9.7, 1.553, 19.683], [6.426, 6.086, 18.384], [9.353, 8.633, 23.171], [0.101, 7.043, 23.475], [5.75, 10.633, 19.955], [2.521, 5.405, 21.659], [9.278, 3.507, 19.95], [5.508, 2.344, 24.275], [4.611, 5.162, 19.308], [7.911, 6.99, 20.441], [8.378, 3.563, 23.975], [6.657, 6.932, 22.076], [7.81, 4.983, 19.634], [7.766, 1.473, 22.545], [1.512, 5.671, 17.651], [4.05, 5.541, 23.168], [6.984, 7.648, 17.129], [0.713, 10.633, 19.82], [3.396, 10.947, 19.531], [1.873, 10.014, 12.712], [3.207, 3.618, 23.337], [0.194, 8.036, 17.61], [3.627, 6.988, 19.06], [3.23, 6.687, 16.006], [5.279, 7.37, 23.45], [2.461, 1.749, 21.745], [1.414, 7.068, 21.906], [9.152, 0.533, 15.889], [8.177, 10.927, 20.218], [5.739, 4.896, 23.955], [5.119, 5.699, 21.348], [1.821, 0.673, 18.132], [1.12, 7.308, 19.858], [9.587, 7.81, 19.597], [6.568, 3.411, 23.035], [5.717, 0.803, 13.34], [7.756, 2.014, 13.158], [5.9, 7.478, 15.484], [8.031, 4.032, 14.566], [5.574, 0.39, 15.522], [3.39, 1.893, 17.513], [9.548, 5.954, 18.93], [9.823, 9.24, 15.278], [6.801, 3.431, 16.429], [4.689, 4.159, 17.414], [0.755, 4.166, 12.082], [9.856, 1.978, 14.549], [2.554, 9.045, 18.098], [4.932, 2.502, 15.469], [5.598, 9.009, 18.015], [8.662, 7.012, 16.232], [9.725, 3.722, 14.686], [1.596, 9.53, 14.722], [7.457, 1.591, 15.349], [1.932, 7.35, 18.292], [8.962, 1.027, 17.807], [4.256, 7.739, 15.091]]}, "notes_on_the_results": {"known_limit": "Where our DFT code holds a lanthanide's 4f shell in the core, it uses pslibrary's PAW files with an added f projector. That projector was set by agreement with VASP, so a repeat in VASP isn't wholly independent. "}, "run_times": ["melt and quench of 2 cells with the learned potential PET-MAD, 64 runs (166 atoms): 1,964 to 5,375 s each on 4 vCPUs (AMD EPYC, Intel Xeon).", "r²SCAN relaxation in our DFT code, 128 runs (166 atoms): 105 to 1,311 s each on 16 vCPUs (AMD EPYC, Intel Xeon).", "HSE06 single point in our DFT code, 4 runs (166 atoms): 472 to 553 s each on 16 vCPUs (AMD EPYC)."]}